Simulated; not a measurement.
{"formula": "Ag7Al", "space_group": "P4/mmm", "property": "electric field gradients and quadrupole couplings", "method": {"name": "r²SCAN", "program": "dft", "known_error": "In our tests on 74 crystals, 83 quadrupole couplings of various elements lay typically 10% from the measured ones, and within 25% four times in five, though small ones can be far off."}, "notes": ["The gradients are for atoms at rest. Vzz is the tensor's principal value of largest size. A coupling is the size of eQVzz/h, for the isotope's tabulated quadrupole moment Q (Stone, IAEA, INDC(NDS)-0833, 2021). A site's number counts its element's sites in the structure's order."], "caution": "Some of these results are doubtful; see the notes after them.", "values": {"sites": {"Ag1": {"Vzz_1e21_V_per_m2": null}, "Ag2": {"Vzz_1e21_V_per_m2": -2.9, "asymmetry": 0.0}, "Ag3": {"Vzz_1e21_V_per_m2": 0.67, "asymmetry": 0.0}, "Ag4": {"Vzz_1e21_V_per_m2": -1.93, "asymmetry": 0.07}, "Al": {"Vzz_1e21_V_per_m2": -0.24, "asymmetry": 0.0, "Vzz_axis": "along c", "isotope": "27Al", "quadrupole_coupling_size_MHz": 0.859, "highest_NQR_line_MHz": 0.258}}}, "structure": {"cell": {"a": 4.091, "c": 8.112}, "sites": [["Ag", "1a", 0, 0, 0], ["Ag", "1b", 0, 0, 0.5], ["Ag", "1c", 0.5, 0.5, 0], ["Ag", "4i", 0, 0.5, 0.2556], ["Al", "1d", 0.5, 0.5, 0.5]], "relaxed_in": "r²SCAN", "starting_structure": "a calculated one from the Alexandria database"}, "ground_state": {"method": "r²SCAN", "program": "dft", "energy_above_hull_meV_per_atom": 25, "magnetic_order": "none"}, "notes_on_the_results": {"notes": ["In 10²¹ V/m², Vzz comes out as −0.05 (asymmetry 0.00) at Ag1. That isn't given as a value, since it changes much with the k-points.", "By Löwdin's projections, Al's p orbital along the axis of Vzz holds 0.94 electrons, and the two across it 0.88 each on average. These counts move charge from anions to cations, so they compare only between sites with like neighbours, and to about 0.03 electron. In our tests an imbalance of under 0.2 electron followed the gradient poorly.", "At Ag2, Ag3 and Ag4, a coarser mesh of k-points may change the gradient by up to a quarter, or by 0.04 × 10²¹ V/m² where it is small."]}, "run_times": {"this_property": ["r²SCAN single point with electric field gradients (8 atoms, 2,744 k-points): 21 s on 16 vCPUs (Intel Xeon).", "r²SCAN single point with electric field gradients (8 atoms, 1,352 k-points): 38 s on 4 vCPUs (Intel Xeon).", "r²SCAN single point (8 atoms, 648 k-points): 33 s on 4 vCPUs (Intel Xeon).", "Together these used 10 vCPU-minutes."]}}